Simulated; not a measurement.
{"material": "amorphous SiO₂/largely crystalline HfO₂ with an oxide layer of 50% Sm and 50% Sr", "family": "dipole layers between amorphous silica and largely crystalline hafnia", "design": {"dopant": "Sm", "codopant": "Sr", "share": 50}, "added_cations_1e14_per_cm2": {"Sm": 3.63, "Sr": 3.63}, "method": "Learned potentials made this structure. NEP89 quenched the two films, and PET-MAD relaxed them, and then, with every mass set to 25 u, melted the middle of the stack at 5000 K, held it at 3200 K for 4.5 ps, cooled it to 1400 K in 9 ps and then to 100 K, and relaxed it. r²SCAN in our DFT code at 500 eV (PAW, Γ point, dipole correction) then relaxed it for up to 12 steps, towards 0.12 eV/Å. Atoms tagged 0 stayed where the potentials put them, and those tagged 2 moved as one body. The undoped stacks' and crystalline oxides' values were calculated beforehand in our DFT code, with the same PAW files. A threshold shift is the vacuum step of a blank, which is the same stack with a layer of HfO₂, less this stack's. The learned potential is poor for open 4f shells, so it melted Y in place of Sm, and only the DFT relaxation tells the two apart. There Sm is trivalent, with its 4f electrons held in the core, so their levels are left out of the gap.", "check_against_measurements": "This method missed its check: for six elements, differences between mean shifts were 0.32 V off, where 0.25 was allowed and predicting no change gives 0.44. That supports a large change's direction, and not its size. The other quantities are unchecked. No measured shift was compared for Sm. Measured with Sr alone, in other stacks: the most negative of five caps of unknown dose (Kirsch et al., Applied Physics Letters, 2008), whose shifts were 0.25 to 0.6 V in size (Sivasubramani et al., VLSI Symposium 2007).", "limits": "There is no silicon channel, gate metal or fixed charge, and the layer was put at the interface by hand. The potentials have no explicit long-range electrostatics. PET-MAD's energies favour large dipoles more than r²SCAN's do, so it probably exaggerates differences between layers. The slab's free faces can set its gap. The melt's height is fixed by an assumed volume for each oxide, which the added thickness mostly repeats.", "note": "This is one small glass. Its step scatters from glass to glass by 0.6 to 1.2 V, depending on the layer, so only the mean of many is a prediction. A state's shares are as our DFT code divides it among the atoms, and another division would give other shares.", "caution": "Some of these results are doubtful; see the notes after them.", "zero_of_the_shifts": "The blank only adds HfO₂ to HfO₂, which should shift nothing, yet its vacuum step lies 0.26 ± 0.05 V from that of the stack with no layer, for an unknown cause. So the zero of these shifts is unsure by about that much, and those from the blank were mostly more negative than the measured ones.", "threshold_shift_of_all_cells_V": {"mean": -0.923, "standard_error": 0.067, "cells": 128, "mean_from_the_stack_with_no_layer": -0.659}, "r2SCAN": {"vacuum_step_hafnia_less_silica_eV": -0.529, "slab_gap_eV": 4.2, "highest_filled_state_shares": {"O": 0.95, "Si": 0.0, "Hf": 0.03, "Sm": 0.01, "Sr": 0.01}, "lowest_empty_state_shares": {"O": 0.39, "Si": 0.0, "Hf": 0.61, "Sm": 0.0, "Sr": 0.0}, "threshold_shift_V": -0.018, "largest_force_left_eV_per_angstrom": 0.908, "dopants": {"Sm": {"effective_coordination_number": 5.27, "oxygen_bond_angstrom": 2.328, "share_of_its_oxygens_on_Si": 0.52, "share_of_its_oxygens_on_Hf": 0.52}, "Sr": {"effective_coordination_number": 5.1, "oxygen_bond_angstrom": 2.511, "share_of_its_oxygens_on_Si": 0.67, "share_of_its_oxygens_on_Hf": 0.33}}, "Si_O_Si_bridges": 42, "oxygens_on_one_Si": 12, "O_O_bonds": 0}, "structure_from_the_learned_potentials": {"cell_angstrom": [10.5, 10.5, 29.0], "elements": "O O Si Si O O O O O Si O O O Si Si Si O O Si O Si O O Si O Si O Si O O O O O O O Si Si O Si O Si Si Si O O O Si Si O Si O O O O Si O O Si O O O O O O Si O O O O O Si O Hf O O O O Hf Hf Hf O O O O O Hf O Hf O Hf O O O O Hf Hf O O Hf O O O Hf Hf Hf O O O O Hf O O Hf O O Hf Hf O O O O O O O O Hf O Hf O O O O Hf O O O Hf Hf O Hf O O Hf O O O Sm Sr O O O Sm O Sr Sm O Sm O O Sr Sr O", "tags": "010111000101001111101011001110110110000000100001010000011011101101010011221212221111212121112222121211121222112221121122122111121112122122211212111111111111111111", "positions_angstrom": [[4.548, 9.423, 6.158], [9.904, 3.563, 9.15], [1.286, 8.733, 8.767], [0.252, 2.261, 9.721], [6.814, 3.131, 11.692], [3.539, 0.793, 10.623], [8.358, 1.677, 8.328], [8.595, 7.397, 7.622], [8.01, 4.345, 7.433], [5.015, 6.736, 10.043], [7.079, 8.586, 5.668], [9.84, 1.302, 10.564], [4.397, 6.359, 8.545], [4.321, 5.8, 7.048], [5.734, 0.029, 14.212], [3.191, 0.346, 12.141], [8.777, 8.702, 9.714], [5.713, 8.955, 14.575], [9.212, 6.773, 11.819], [0.946, 1.65, 8.31], [9.362, 7.344, 9.054], [2.76, 8.645, 8.08], [5.894, 1.376, 9.528], [5.519, 4.024, 11.452], [8.089, 6.135, 5.442], [7.242, 4.876, 6.089], [6.197, 7.873, 9.883], [4.357, 1.886, 9.676], [7.19, 0.457, 13.655], [6.336, 0.711, 5.186], [3.772, 7.17, 10.918], [2.069, 3.989, 13.078], [6.229, 2.314, 7.226], [7.088, 10.168, 11.039], [2.165, 1.399, 12.882], [0.662, 1.818, 6.7], [0.393, 9.435, 6.092], [3.767, 2.085, 8.16], [6.037, 2.273, 5.628], [2.039, 2.406, 6.124], [8.977, 3.139, 7.897], [6.831, 1.205, 8.226], [0.696, 9.203, 11.734], [0.237, 0.528, 5.793], [6.647, 10.227, 7.605], [4.456, 2.57, 5.487], [3.451, 2.866, 6.743], [7.394, 8.702, 10.602], [1.895, 8.942, 5.651], [1.236, 2.717, 12.515], [9.952, 2.892, 6.614], [6.951, 3.549, 5.116], [3.434, 4.455, 7.025], [9.718, 8.455, 5.499], [8.378, 7.651, 6.034], [4.369, 3.274, 10.495], [1.252, 2.975, 10.875], [3.227, 8.516, 6.506], [0.208, 7.622, 11.818], [10.392, 2.432, 13.363], [4.454, 0.18, 13.117], [3.613, 6.975, 6.178], [5.794, 5.424, 10.666], [4.71, 4.302, 12.849], [6.135, 9.835, 6.108], [9.148, 6.213, 10.255], [0.512, 7.299, 8.944], [2.255, 9.475, 12.371], [0.296, 9.447, 7.706], [5.799, 5.492, 6.482], [3.444, 4.629, 13.841], [1.14, 9.483, 10.183], [1.535, 0.18, 22.354], [5.37, 8.934, 21.875], [3.75, 3.971, 15.269], [0.166, 0.184, 23.827], [1.324, 7.138, 20.256], [9.372, 1.93, 23.454], [1.534, 7.18, 22.353], [9.372, 8.928, 23.457], [0.582, 8.669, 14.849], [4.058, 7.211, 20.057], [0.986, 8.274, 18.083], [1.328, 5.402, 18.236], [5.415, 7.183, 23.833], [7.785, 7.157, 18.389], [8.227, 0.18, 23.882], [2.597, 3.769, 18.605], [2.647, 1.93, 22.07], [2.649, 7.105, 18.654], [6.549, 3.703, 20.178], [6.465, 0.192, 20.169], [0.167, 7.183, 23.827], [8.226, 3.68, 23.881], [4.119, 8.928, 23.458], [6.783, 7.18, 22.359], [1.267, 2.174, 18.251], [0.12, 5.436, 21.87], [2.483, 0.404, 18.17], [7.895, 1.93, 22.07], [9.282, 3.744, 20.012], [6.471, 8.781, 18.116], [7.806, 3.671, 18.439], [1.534, 3.68, 22.353], [5.231, 5.465, 19.769], [8.226, 7.179, 23.884], [5.415, 0.182, 23.831], [7.896, 5.431, 22.07], [6.324, 2.076, 18.137], [5.156, 1.891, 19.76], [7.897, 8.929, 22.071], [5.415, 3.682, 23.833], [4.119, 5.429, 23.459], [9.24, 7.13, 19.853], [4.016, 3.663, 20.008], [4.12, 1.929, 23.46], [5.163, 9.009, 19.671], [6.556, 7.209, 20.205], [0.12, 8.934, 21.87], [5.369, 5.435, 21.876], [3.823, 5.448, 18.189], [0.166, 3.681, 23.825], [2.974, 3.681, 23.881], [3.931, 0.27, 19.773], [3.733, 2.1, 17.89], [10.433, 2.078, 19.725], [1.304, 3.726, 20.232], [6.784, 0.179, 22.359], [3.514, 8.915, 18.165], [9.126, 9.383, 18.5], [8.908, 1.807, 18.483], [2.975, 0.18, 23.882], [10.254, 8.848, 16.581], [0.12, 1.935, 21.868], [2.648, 8.93, 22.067], [1.017, 0.134, 19.919], [9.371, 5.43, 23.455], [6.783, 3.68, 22.359], [5.368, 1.935, 21.875], [10.374, 5.406, 19.673], [1.534, 0.032, 16.474], [2.974, 7.18, 23.88], [10.486, 8.761, 19.788], [2.647, 5.43, 22.068], [5.442, 0.919, 15.537], [7.463, 3.648, 16.396], [8.087, 1.372, 11.836], [9.154, 5.049, 15.395], [8.728, 7.5, 16.478], [9.08, 5.304, 18.042], [10.149, 10.061, 12.597], [0.382, 0.468, 14.504], [9.154, 10.416, 15.899], [3.326, 8.32, 14.355], [7.604, 0.244, 17.626], [9.204, 5.899, 13.129], [5.355, 2.888, 16.235], [7.929, 7.805, 11.919], [6.568, 5.519, 18.258], [1.976, 5.828, 11.29], [8.08, 8.672, 14.169], [3.036, 6.165, 13.772]]}, "structure_after_r2SCAN": {"cell_angstrom": [10.5, 10.5, 29.0], "elements": "O O Si Si O O O O O Si O O O Si Si Si O O Si O Si O O Si O Si O Si O O O O O O O Si Si O Si O Si Si Si O O O Si Si O Si O O O O Si O O Si O O O O O O Si O O O O O Si O Hf O O O O Hf Hf Hf O O O O O Hf O Hf O Hf O O O O Hf Hf O O Hf O O O Hf Hf Hf O O O O Hf O O Hf O O Hf Hf O O O O O O O O Hf O Hf O O O O Hf O O O Hf Hf O Hf O O Hf O O O Sm Sr O O O Sm O Sr Sm O Sm O O Sr Sr O", "tags": "010111000101001111101011001110110110000000100001010000011011101101010011221212221111212121112222121211121222112221121122122111121112122122211212111111111111111111", "positions_angstrom": [[4.548, 9.423, 6.158], [9.912, 3.57, 9.13], [1.286, 8.733, 8.767], [0.291, 2.297, 9.7], [6.811, 3.146, 11.741], [3.487, 0.634, 10.406], [8.358, 1.677, 8.328], [8.595, 7.397, 7.622], [8.01, 4.345, 7.433], [4.824, 6.679, 10.123], [7.079, 8.586, 5.668], [9.928, 1.328, 10.56], [4.397, 6.359, 8.545], [4.321, 5.8, 7.048], [5.662, -0.178, 13.966], [3.184, 0.304, 11.966], [8.669, 8.602, 9.758], [5.808, 8.733, 13.933], [9.322, 6.476, 11.579], [0.946, 1.65, 8.31], [9.362, 7.337, 9.012], [2.76, 8.645, 8.08], [5.932, 1.319, 9.567], [5.429, 3.916, 11.615], [8.089, 6.135, 5.442], [7.242, 4.876, 6.089], [6.066, 7.749, 10.013], [4.353, 1.809, 9.67], [7.07, 0.712, 13.796], [6.336, 0.711, 5.186], [3.492, 7.115, 10.861], [2.156, 4.086, 12.997], [6.229, 2.314, 7.226], [7.083, 9.811, 11.454], [2.29, 1.495, 12.638], [0.662, 1.818, 6.7], [0.393, 9.435, 6.092], [3.767, 2.085, 8.16], [6.037, 2.273, 5.628], [2.039, 2.406, 6.124], [8.977, 3.139, 7.897], [6.831, 1.205, 8.226], [0.67, 9.102, 11.709], [0.237, 0.528, 5.793], [6.647, 10.227, 7.605], [4.456, 2.57, 5.487], [3.451, 2.866, 6.743], [7.344, 8.431, 10.72], [1.895, 8.942, 5.651], [1.331, 2.798, 12.424], [9.952, 2.892, 6.614], [6.951, 3.549, 5.116], [3.434, 4.455, 7.025], [9.718, 8.455, 5.499], [8.378, 7.651, 6.034], [4.338, 3.091, 10.654], [1.289, 3.093, 10.789], [3.227, 8.516, 6.506], [0.166, 7.527, 11.624], [10.537, 2.489, 13.321], [4.521, 0.22, 12.822], [3.613, 6.975, 6.178], [5.47, 5.366, 10.879], [4.783, 3.998, 13.167], [6.135, 9.835, 6.108], [9.161, 6.057, 9.994], [0.512, 7.299, 8.944], [2.197, 9.53, 12.35], [0.296, 9.447, 7.706], [5.799, 5.492, 6.482], [3.421, 4.476, 14.043], [1.126, 9.468, 10.171], [1.896, -0.158, 21.554], [5.731, 8.596, 21.075], [3.509, 3.498, 15.344], [0.528, -0.154, 23.027], [1.679, 6.802, 19.453], [9.734, 1.591, 22.654], [1.896, 6.842, 21.553], [9.734, 8.59, 22.657], [0.728, 8.327, 14.216], [4.368, 6.871, 19.277], [1.303, 7.967, 17.278], [1.638, 5.094, 17.379], [5.776, 6.845, 23.033], [8.095, 6.768, 17.706], [8.588, -0.159, 23.082], [2.962, 3.455, 17.58], [3.008, 1.592, 21.27], [2.982, 6.754, 17.828], [6.879, 3.358, 19.438], [6.817, -0.149, 19.31], [0.529, 6.844, 23.028], [8.588, 3.342, 23.081], [4.481, 8.59, 22.658], [7.145, 6.842, 21.559], [1.555, 1.824, 17.318], [0.481, 5.098, 21.07], [2.893, 0.064, 17.457], [8.256, 1.592, 21.271], [9.642, 3.401, 19.255], [6.719, 8.327, 17.342], [8.153, 3.316, 17.737], [1.896, 3.342, 21.553], [5.526, 5.107, 18.981], [8.588, 6.841, 23.084], [5.777, -0.156, 23.032], [8.257, 5.093, 21.27], [6.613, 1.874, 17.386], [5.414, 1.601, 18.985], [8.259, 8.591, 21.271], [5.777, 3.344, 23.033], [4.48, 5.091, 22.659], [9.605, 6.735, 19.137], [4.334, 3.388, 19.142], [4.481, 1.59, 22.66], [5.463, 8.626, 18.9], [6.892, 6.855, 19.44], [0.482, 8.596, 21.07], [5.73, 5.096, 21.076], [4.183, 5.175, 17.388], [0.528, 3.343, 23.026], [3.336, 3.343, 23.081], [4.276, -0.138, 19.066], [4.08, 1.706, 17.326], [10.84, 1.754, 18.912], [1.674, 3.375, 19.367], [7.146, -0.159, 21.56], [3.854, 8.544, 17.338], [9.344, 8.872, 17.824], [9.243, 1.453, 17.789], [3.336, -0.159, 23.082], [10.382, 8.324, 15.908], [0.481, 1.597, 21.068], [3.01, 8.592, 21.267], [1.36, -0.202, 19.115], [9.732, 5.092, 22.655], [7.145, 3.342, 21.559], [5.73, 1.597, 21.075], [10.758, 5.038, 18.893], [2.278, -0.348, 15.636], [3.335, 6.842, 23.08], [10.821, 8.386, 19.023], [3.008, 5.092, 21.269], [5.157, 0.347, 15.415], [7.885, 3.228, 15.661], [8.084, 1.302, 11.801], [9.651, 4.591, 14.817], [8.867, 7.079, 15.704], [9.41, 4.969, 17.311], [10.046, 9.984, 12.435], [0.696, 0.374, 14.271], [9.458, 10.06, 15.436], [3.418, 8.292, 14.464], [7.778, -0.102, 17.068], [9.701, 5.328, 12.559], [5.751, 2.526, 15.364], [7.947, 7.326, 11.849], [6.892, 5.121, 17.501], [1.731, 5.634, 10.946], [8.143, 8.742, 13.75], [3.246, 5.997, 14.334]]}, "notes_on_the_results": {"known_limit": "Where our DFT code holds a lanthanide's 4f shell in the core, it uses pslibrary's PAW files with an added f projector. That projector was set by agreement with VASP, so a repeat in VASP isn't wholly independent. "}, "run_times": ["melt and quench of 2 cells with the learned potential PET-MAD, 64 runs (162 atoms): 2,085 to 5,682 s each on 4 vCPUs (AMD EPYC, Intel Xeon).", "r²SCAN relaxation in our DFT code, 128 runs (162 atoms): 158 to 825 s each on 16 vCPUs (AMD EPYC, Intel Xeon).", "HSE06 single point in our DFT code, 4 runs (162 atoms): 717 to 1,024 s each on 16 vCPUs (Intel Xeon)."]}